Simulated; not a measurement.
{"material": "VGe₂ on InAlP₂(110)", "family": "metallic compounds on III–V and II–VI semiconductors", "design": {"semiconductor": "InAlP2", "face": "(110)", "contact": "VGe2"}, "name": "VGe₂ on InAlP₂(110)", "semiconductor": "InAlP2", "semiconductor_face": "(110)", "contact": "VGe2", "contact_structure": "CrSi₂ type", "contact_space_group": "P6_222", "spin": "none, so any magnetic order is left out", "terminating_element": null, "segregated_element": null, "method": "Periodic cells of alternating semiconductor and contact, each with two interfaces and its own orientation of the contact, which takes the strain. The learned potential PET-MAD chose each cell's endings and arrangement. Our DFT code then relaxed all but the semiconductor's middle in r²SCAN (PAW, 480 eV). A barrier joins r²SCAN's Fermi level to the bulk's HSE06 band edges through the electrostatic potential in that middle, with spin–orbit coupling in the valence edge. It and the interface energy are means of the cell's two interfaces. The interface energy is against the bulk semiconductor and the strained contact, whose strain energy is the learned potential's, at the chemical potentials given, which are in the middle of any range that is left free, and against the pure element for any added atoms. That with no reservoir has each cell at the potentials that favour it least, of those that the two crystals allow with the difference between the two mixed elements held as given. A relaxation has settled once its forces are under 0.12 eV/Å and the next step promises under 0.03 eV, or once they are under 0.35 eV/Å and two steps have gained under 0.03 eV.", "check_against_measurements": {"summary": "This method failed its comparison with measurements on such contacts. Against 47 published barriers of cleanly laid contacts on III–V crystals, nearly all pure metals and two on an antimony-covered face, it was 0.30 eV off (root mean square), and 0.19 eV too low on average. The difference between two contacts on one crystal was 0.22 eV off, which is worse than the 0.17 eV of predicting none, though the difference between two semiconductors under one metal did beat that. These compounds, the ordered alloys and interface energies are unchecked. So these values are this method's, and aren't known to be a real contact's.", "properties": {}}, "notes": ["with one cell, the barrier is that of the arrangement found, and another search could give a different one", "every interface is clean and at 0 K; the search lets the outer 3 to 4 Å of each crystal mix, which for a reactive metal can take up most or all of the contact, as that may be only 11 Å thick", "the search is short and can miss the lowest arrangement, and the barriers have no image lowering or band bending", "the k-mesh is shifted to leave out the zone's centre, so states at a band's very edge aren't sampled; a negative barrier means that the Fermi level lies in the band, and its size is rough", "VASP supplied the band edges' small steps from the k-mesh to the true extrema, and the spin–orbit shift", "the two mixed elements' chemical potentials differ as the energies of formation of InP and AlP do, or as nearly as the contact allows", "InAlP₂ is an ordered crystal, which stands for the alloy with equal parts"], "electron_barrier_eV": 1.09, "hole_barrier_eV": 1.14, "hse06_band_gap_eV": 2.23, "interface_energy_J_per_m2": 1.04, "interface_energy_with_no_reservoir_J_per_m2": 1.14, "values_are": "means over the cells", "cells_without_a_result": 0, "barrier_standard_error_eV": 0.14, "barrier_standard_error_is": "from the 0.14 eV by which such a contact's cells usually scatter", "chemical_potentials_against_the_elements_eV": {"In": -0.36, "Al": -1.1, "P": -0.36, "V": -0.19, "Ge": -0.1}, "cells": [{"contact_face": "(10-10)", "contact_strains_percent": [-0.1, -2.8], "area_angstrom2": 91.3, "formula": "Al24Ge58In28P53V33", "electron_barrier_eV": 1.09, "hole_barrier_eV": 1.14, "interface_energy_J_per_m2": 1.04, "k_mesh": [4, 2, 1], "largest_force_eV_per_angstrom": 0.114, "relaxation_settled": true, "thickest_mixed_layer_angstrom": 0.0, "contact_atoms": 91, "contact_atoms_over_3.6_angstrom_from_the_semiconductors": 57, "structure_from_the_learned_potential": {"lattice_angstrom": [[8.024, 0.0, 0.0], [0.0, 11.384, 0.0], [-3.837, 5.595, 40.632]], "species": ["V", "V", "V", "Ge", "Ge", "Ge", "Ge", "Ge", "Ge", "Ge", "Ge", "V", "V", "V", "V", "V", "V", "Ge", "Ge", "Ge", "P", "P", "In", "In", "P", "In", "P", "P", "In", "Al", "P", "Al", "P", "P", "P", "Al", "Al", "In", "In", "In", "In", "P", "P", "P", "P", "Al", "P", "Al", "P", "Al", "P", "Al", "P", "In", "In", "In", "In", "P", "P", "P", "P", "Al", "P", "Al", "P", "Al", "P", "Al", "P", "In", "In", "In", "In", "P", "P", "P", "P", "Al", "P", "Al", "P", "Al", "P", "Al", "P", "In", "In", "In", "In", "P", "P", "P", "P", "Al", "P", "Al", "P", "Al", "P", "Al", "P", "P", "P", "P", "In", "In", "P", "In", "In", "Al", "Al", "P", "P", "P", "P", "Al", "Al", "P", "In", "P", "In", "In", "In", "P", "P", "Ge", "Ge", "V", "V", "V", "V", "V", "V", "Ge", "Ge", "Ge", "Ge", "Ge", "Ge", "Ge", "Ge", "Ge", "V", "V", "V", "Ge", "Ge", "Ge", "Ge", "Ge", "Ge", "Ge", "Ge", "Ge", "V", "V", "V", "V", "V", "V", "Ge", "Ge", "Ge", "Ge", "Ge", "Ge", "Ge", "Ge", "Ge", "V", "V", "V", "Ge", "Ge", "Ge", "Ge", "Ge", "Ge", "Ge", "Ge", "Ge", "V", "V", "V", "V", "V", "V", "Ge", "Ge", "Ge", "Ge", "Ge", "Ge", "Ge", "Ge", "Ge"], "cartesian_positions_angstrom": [[0.295, 7.469, -16.294], [2.965, 3.59, -16.27], [5.639, 11.2, -16.253], [7.385, 5.234, -15.576], [4.035, 5.78, -15.573], [6.627, 2.032, -15.43], [1.855, 1.433, -15.388], [4.53, 9.01, -15.362], [1.411, 9.608, -15.236], [6.979, 9.291, -14.825], [4.13, 2.062, -14.43], [2.77, 7.56, -14.341], [5.964, 7.004, -14.343], [0.331, 3.304, -14.211], [3.226, 10.97, -14.17], [8.012, 11.536, -14.14], [5.585, 4.165, -14.063], [2.215, 4.898, -13.92], [0.474, 6.998, -13.74], [5.579, 11.428, -13.653], [4.283, 6.483, -12.912], [7.453, 4.993, -12.644], [1.82, 1.665, -12.466], [6.707, 2.19, -12.295], [3.957, 4.413, -12.212], [6.125, 8.608, -11.985], [4.072, 10.231, -11.982], [0.101, 10.303, -11.975], [2.016, 8.653, -11.915], [7.875, 5.701, -10.209], [1.921, 6.913, -10.062], [3.964, 5.678, -10.09], [5.938, 7.024, -9.994], [6.121, 1.333, -9.985], [2.083, 1.3, -9.969], [4.092, 11.445, -9.953], [0.082, 11.384, -9.887], [2.021, 8.482, -8.044], [1.992, 2.905, -8.019], [6.027, 2.9, -8.005], [6.025, 8.542, -7.985], [8.011, 4.452, -8.112], [4.009, 4.424, -8.04], [4.021, 10.074, -8.011], [0.03, 10.037, -7.963], [0.0, 0.0, -6.018], [6.018, 6.986, -6.018], [0.0, 5.692, -6.018], [6.018, 1.294, -6.018], [4.012, 0.0, -6.018], [2.006, 6.986, -6.018], [4.012, 5.692, -6.018], [2.006, 1.294, -6.018], [6.018, 8.538, -4.012], [6.018, 2.846, -4.012], [2.006, 8.538, -4.012], [2.006, 2.846, -4.012], [0.0, 10.09, -4.012], [0.0, 4.398, -4.012], [4.012, 10.09, -4.012], [4.012, 4.398, -4.012], [0.0, 0.0, -2.006], [6.018, 6.986, -2.006], [0.0, 5.692, -2.006], [6.018, 1.294, -2.006], [4.012, 0.0, -2.006], [2.006, 6.986, -2.006], [4.012, 5.692, -2.006], [2.006, 1.294, -2.006], [6.018, 8.538, 0.0], [6.018, 2.846, 0.0], [2.006, 8.538, 0.0], [2.006, 2.846, 0.0], [0.0, 10.09, 0.0], [0.0, 4.398, 0.0], [4.012, 10.09, 0.0], [4.012, 4.398, 0.0], [0.0, 0.0, 2.006], [6.018, 6.986, 2.006], [0.0, 5.692, 2.006], [6.018, 1.294, 2.006], [4.012, 0.0, 2.006], [2.006, 6.986, 2.006], [4.012, 5.692, 2.006], [2.006, 1.294, 2.006], [6.018, 8.538, 4.012], [6.018, 2.846, 4.012], [2.006, 8.538, 4.012], [2.006, 2.846, 4.012], [0.0, 10.09, 4.012], [0.0, 4.398, 4.012], [4.012, 10.09, 4.012], [4.012, 4.398, 4.012], [0.0, 0.0, 6.018], [6.018, 6.986, 6.018], [0.0, 5.692, 6.018], [6.018, 1.294, 6.018], [4.012, 0.0, 6.018], [2.006, 6.986, 6.018], [4.012, 5.692, 6.018], [2.006, 1.294, 6.018], [0.036, 10.034, 7.943], [4.012, 10.056, 7.977], [7.985, 4.415, 8.084], [6.03, 8.569, 7.95], [2.011, 2.92, 8.024], [4.012, 4.475, 8.141], [5.985, 2.876, 8.032], [2.012, 8.474, 8.041], [0.052, 11.323, 9.9], [4.061, 11.348, 9.96], [2.065, 1.235, 9.912], [6.1, 1.268, 9.994], [5.982, 7.122, 9.976], [1.858, 6.886, 10.038], [7.816, 5.672, 10.146], [4.002, 5.858, 10.196], [3.952, 10.062, 11.931], [1.858, 8.593, 11.894], [8.007, 10.283, 12.035], [6.05, 8.58, 12.078], [6.944, 2.087, 12.265], [1.979, 1.583, 12.394], [7.329, 4.912, 12.563], [4.269, 5.672, 12.672], [1.799, 5.37, 13.434], [4.52, 1.752, 13.477], [5.58, 3.987, 14.102], [3.441, 10.955, 14.083], [5.955, 6.705, 14.095], [0.282, 11.553, 14.102], [0.629, 3.311, 14.175], [2.937, 7.434, 14.17], [0.32, 7.46, 14.423], [5.92, 11.078, 14.575], [3.123, 3.521, 14.76], [4.827, 8.864, 15.012], [1.552, 9.54, 15.089], [6.896, 1.953, 15.368], [2.047, 1.341, 15.424], [7.415, 5.178, 15.49], [4.217, 5.683, 15.561], [4.48, 1.64, 16.174], [7.162, 9.224, 16.141], [1.796, 5.412, 16.189], [5.625, 3.839, 16.851], [0.283, 11.408, 16.796], [2.933, 7.729, 16.734], [0.657, 3.195, 16.84], [3.366, 10.721, 16.734], [6.0, 7.062, 16.815], [0.491, 7.348, 17.384], [3.139, 3.519, 17.495], [5.808, 11.091, 17.392], [7.369, 5.109, 18.23], [2.021, 1.297, 18.209], [4.686, 8.89, 18.228], [4.267, 5.753, 18.234], [6.934, 1.943, 18.227], [1.599, 9.555, 18.2], [1.796, 5.441, 18.892], [4.488, 1.61, 18.891], [7.156, 9.215, 18.873], [6.044, 7.007, 19.575], [0.686, 3.223, 19.585], [3.373, 10.796, 19.55], [5.597, 3.838, 19.597], [0.239, 11.424, 19.561], [2.909, 7.635, 19.555], [0.462, 7.32, 20.27], [3.139, 3.532, 20.272], [5.816, 11.113, 20.279], [4.249, 5.742, 20.982], [6.934, 1.938, 20.972], [1.58, 9.526, 20.954], [7.376, 5.122, 20.999], [2.035, 1.312, 20.944], [4.699, 8.899, 20.968], [7.156, 9.203, 21.646], [1.799, 5.434, 21.66], [4.485, 1.631, 21.644], [6.016, 6.997, 22.339], [0.673, 3.206, 22.325], [3.348, 10.795, 22.305], [2.929, 7.642, 22.339], [5.613, 3.858, 22.339], [0.256, 11.425, 22.288], [0.453, 7.32, 23.154], [3.146, 3.541, 23.096], [5.82, 11.111, 23.117], [4.696, 8.869, 23.756], [7.35, 5.093, 23.798], [2.006, 1.304, 23.681], [4.279, 5.751, 23.768], [6.936, 1.955, 23.734], [1.616, 9.562, 23.732]]}, "structure_relaxed_in_r2scan": {"lattice_angstrom": [[8.024, 0.0, 0.0], [0.0, 11.384, 0.0], [-3.82, 5.637, 40.676]], "species": ["V", "V", "V", "Ge", "Ge", "Ge", "Ge", "Ge", "Ge", "Ge", "Ge", "V", "V", "V", "V", "V", "V", "Ge", "Ge", "Ge", "P", "P", "In", "In", "P", "In", "P", "P", "In", "Al", "P", "Al", "P", "P", "P", "Al", "Al", "In", "In", "In", "In", "P", "P", "P", "P", "Al", "P", "Al", "P", "Al", "P", "Al", "P", "In", "In", "In", "In", "P", "P", "P", "P", "Al", "P", "Al", "P", "Al", "P", "Al", "P", "In", "In", "In", "In", "P", "P", "P", "P", "Al", "P", "Al", "P", "Al", "P", "Al", "P", "In", "In", "In", "In", "P", "P", "P", "P", "Al", "P", "Al", "P", "Al", "P", "Al", "P", "P", "P", "P", "In", "In", "P", "In", "In", "Al", "Al", "P", "P", "P", "P", "Al", "Al", "P", "In", "P", "In", "In", "In", "P", "P", "Ge", "Ge", "V", "V", "V", "V", "V", "V", "Ge", "Ge", "Ge", "Ge", "Ge", "Ge", "Ge", "Ge", "Ge", "V", "V", "V", "Ge", "Ge", "Ge", "Ge", "Ge", "Ge", "Ge", "Ge", "Ge", "V", "V", "V", "V", "V", "V", "Ge", "Ge", "Ge", "Ge", "Ge", "Ge", "Ge", "Ge", "Ge", "V", "V", "V", "Ge", "Ge", "Ge", "Ge", "Ge", "Ge", "Ge", "Ge", "Ge", "V", "V", "V", "V", "V", "V", "Ge", "Ge", "Ge", "Ge", "Ge", "Ge", "Ge", "Ge", "Ge"], "cartesian_positions_angstrom": [[0.287, 7.445, -16.302], [2.949, 3.545, -16.287], [5.62, 11.145, -16.271], [7.405, 5.193, -15.592], [4.008, 5.761, -15.6], [6.591, 2.013, -15.468], [1.84, 1.401, -15.416], [4.52, 8.99, -15.406], [1.379, 9.6, -15.324], [6.953, 9.263, -14.851], [4.09, 2.095, -14.396], [2.76, 7.571, -14.389], [5.957, 6.963, -14.357], [0.298, 3.26, -14.219], [3.159, 10.914, -14.191], [8.0, 11.531, -14.19], [5.615, 4.179, -14.053], [2.198, 4.868, -13.965], [0.485, 6.961, -13.754], [5.54, 11.441, -13.666], [4.255, 6.6, -12.89], [7.441, 4.988, -12.647], [1.83, 1.716, -12.444], [6.711, 2.182, -12.277], [3.967, 4.499, -12.22], [6.186, 8.576, -11.981], [4.154, 10.238, -11.99], [0.126, 10.316, -11.972], [2.031, 8.632, -11.965], [7.882, 5.708, -10.202], [1.919, 6.941, -10.058], [3.949, 5.689, -10.063], [5.94, 7.013, -9.977], [6.132, 1.337, -9.974], [2.091, 1.292, -9.957], [4.11, 11.45, -9.957], [0.093, 11.388, -9.88], [2.022, 8.49, -8.039], [1.998, 2.902, -8.016], [6.038, 2.907, -8.0], [6.02, 8.542, -7.983], [8.024, 4.452, -8.112], [4.011, 4.42, -8.034], [4.021, 10.072, -8.013], [0.026, 10.031, -7.962], [0.0, 0.0, -6.018], [6.018, 6.986, -6.018], [0.0, 5.692, -6.018], [6.018, 1.294, -6.018], [4.012, 0.0, -6.018], [2.006, 6.986, -6.018], [4.012, 5.692, -6.018], [2.006, 1.294, -6.018], [6.018, 8.538, -4.012], [6.018, 2.846, -4.012], [2.006, 8.538, -4.012], [2.006, 2.846, -4.012], [0.0, 10.09, -4.012], [0.0, 4.398, -4.012], [4.012, 10.09, -4.012], [4.012, 4.398, -4.012], [0.0, 0.0, -2.006], [6.018, 6.986, -2.006], [0.0, 5.692, -2.006], [6.018, 1.294, -2.006], [4.012, 0.0, -2.006], [2.006, 6.986, -2.006], [4.012, 5.692, -2.006], [2.006, 1.294, -2.006], [6.018, 8.538, 0.0], [6.018, 2.846, 0.0], [2.006, 8.538, 0.0], [2.006, 2.846, 0.0], [0.0, 10.09, 0.0], [0.0, 4.398, 0.0], [4.012, 10.09, 0.0], [4.012, 4.398, 0.0], [0.0, 0.0, 2.006], [6.018, 6.986, 2.006], [0.0, 5.692, 2.006], [6.018, 1.294, 2.006], [4.012, 0.0, 2.006], [2.006, 6.986, 2.006], [4.012, 5.692, 2.006], [2.006, 1.294, 2.006], [6.018, 8.538, 4.012], [6.018, 2.846, 4.012], [2.006, 8.538, 4.012], [2.006, 2.846, 4.012], [0.0, 10.09, 4.012], [0.0, 4.398, 4.012], [4.012, 10.09, 4.012], [4.012, 4.398, 4.012], [0.0, 0.0, 6.018], [6.018, 6.986, 6.018], [0.0, 5.692, 6.018], [6.018, 1.294, 6.018], [4.012, 0.0, 6.018], [2.006, 6.986, 6.018], [4.012, 5.692, 6.018], [2.006, 1.294, 6.018], [0.035, 10.023, 7.946], [4.009, 10.048, 7.984], [7.98, 4.403, 8.076], [6.026, 8.562, 7.953], [2.011, 2.918, 8.022], [4.006, 4.472, 8.138], [5.977, 2.874, 8.026], [2.015, 8.469, 8.042], [0.041, 11.327, 9.891], [4.035, 11.323, 9.981], [2.052, 1.232, 9.907], [6.08, 1.258, 9.983], [5.979, 7.11, 9.97], [1.858, 6.878, 10.028], [7.824, 5.667, 10.125], [4.002, 5.847, 10.188], [3.884, 10.018, 11.968], [1.743, 8.568, 11.902], [7.947, 10.318, 12.038], [6.04, 8.544, 12.094], [6.925, 2.227, 12.184], [1.98, 1.574, 12.389], [7.364, 4.912, 12.527], [4.262, 5.584, 12.657], [1.836, 5.379, 13.405], [4.544, 1.737, 13.448], [5.604, 4.014, 14.095], [3.439, 10.968, 14.111], [5.9, 6.712, 14.079], [0.328, 11.55, 14.119], [0.632, 3.327, 14.17], [2.99, 7.471, 14.149], [0.314, 7.429, 14.51], [5.938, 11.105, 14.644], [3.14, 3.509, 14.739], [4.836, 8.887, 15.074], [1.567, 9.539, 15.101], [6.902, 1.969, 15.329], [2.05, 1.365, 15.434], [7.392, 5.176, 15.471], [4.217, 5.681, 15.543], [4.481, 1.628, 16.165], [7.192, 9.249, 16.16], [1.787, 5.447, 16.117], [5.626, 3.838, 16.845], [0.29, 11.443, 16.804], [2.937, 7.753, 16.725], [0.66, 3.212, 16.828], [3.372, 10.716, 16.736], [5.999, 7.062, 16.817], [0.477, 7.342, 17.376], [3.142, 3.536, 17.501], [5.825, 11.12, 17.4], [7.374, 5.117, 18.225], [2.038, 1.318, 18.206], [4.705, 8.914, 18.216], [4.257, 5.755, 18.219], [6.941, 1.957, 18.234], [1.578, 9.548, 18.193], [1.795, 5.454, 18.896], [4.493, 1.617, 18.9], [7.157, 9.226, 18.907], [6.041, 7.011, 19.583], [0.687, 3.233, 19.593], [3.363, 10.8, 19.551], [5.599, 3.846, 19.597], [0.25, 11.438, 19.569], [2.921, 7.647, 19.552], [0.469, 7.334, 20.28], [3.143, 3.539, 20.297], [5.821, 11.117, 20.286], [4.25, 5.754, 21.0], [6.936, 1.95, 20.978], [1.584, 9.536, 20.981], [7.373, 5.124, 21.011], [2.041, 1.316, 20.963], [4.696, 8.903, 20.979], [7.154, 9.214, 21.661], [1.796, 5.449, 21.664], [4.491, 1.633, 21.655], [6.032, 7.012, 22.357], [0.682, 3.227, 22.344], [3.365, 10.804, 22.311], [2.924, 7.645, 22.361], [5.605, 3.859, 22.359], [0.251, 11.43, 22.317], [0.463, 7.336, 23.192], [3.148, 3.549, 23.101], [5.816, 11.107, 23.151], [4.693, 8.861, 23.77], [7.346, 5.108, 23.819], [2.013, 1.307, 23.714], [4.285, 5.755, 23.804], [6.942, 1.972, 23.736], [1.63, 9.59, 23.752]]}}], "notes_on_the_results": {"notes": ["the search could add or remove atoms at the chemical potentials given, as if from a reservoir, and the interface energy includes what that gained; had the two crystals been their only source, with pure elements left over or the alloy's proportions shifted, the same cells would give 1.14 J/m², or less if those elements reacted in turn"]}, "run_times": ["structure search with the learned potential PET-MAD, 3 runs (141 to 211 atoms): 474 to 1,311 s each on 16 vCPUs (AMD EPYC, Intel Xeon).", "r²SCAN relaxation in our DFT code (196 atoms): 253 s on 16 vCPUs (Intel Xeon).", "r²SCAN single point in our DFT code (196 atoms): 321 s on 60 vCPUs (AMD EPYC)."]}